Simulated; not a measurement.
{"formula": "Ba3Pt2Au3", "space_group": "Cmcm", "property": "orbital make-up of the electronic states", "method": {"name": "r²SCAN, with Löwdin's projections of the states", "program": "our DFT code", "known_error": "In our tests on 61 crystals, our DFT code and VASP agreed within 0.05 eV on a centre and 1 point on a share nine times in ten, but another choice of orbitals often changes a share by 10 to 60% of itself, and typically moves a centre by 0.1 eV, or by 0.3 for an early metal's d and 0.7 for a metal's p."}, "notes": ["Our DFT code projects the states on free atoms' orbitals, made orthogonal by Löwdin's method, and our own script averages over energy, so counts and shares are approximate.", "A shell's centre is the mean energy of the middle 80% of its filled states, over all its element's atoms, and its marks are the means around their 10% and 90% points. Its count includes its share of the bonds, so a formally empty shell has one too.", "Energies are from the Fermi level, and states are counted down to −12 eV, or −17 for Ba 5p. A shell may have gaps between its marks, so its centre is a mean and needn't be a level. Weight in a distant band can pull a mark far out, and the centre too.", "Densities of states are of both spins, and are converged to about 5%, except beside narrow peaks and in dips. Those at the Fermi level are averaged over about 0.1 eV, so beside a steep edge they take in its tail.", "The empty d shell of Ba is projected on for the shares, and not for the counts.", "The d shell of Ba is wide enough to take in part of the neighbours' states, so its weight at the Fermi level can be too high.", "These states are calculated without spin–orbit coupling, which would split Au 5d, Ba 5p and Pt 5d."], "caution": "Some of these results are doubtful; see the notes after them.", "structure": {"cell": {"a": 4.619, "b": 11.734, "c": 17.065}, "sites": [["Ba", "4c", 0, 0.0925, 0.25], ["Ba", "8f", 0, 0.3684, 0.0876], ["Pt", "8f", 0, 0.3353, 0.6186], ["Au", "4c", 0, 0.8044, 0.25], ["Au", "8f", 0, 0.0833, 0.056]], "relaxed_in": "r²SCAN", "starting_structure": "a calculated one from the Alexandria database"}, "values": {"filled_shells": {"Ba 5p": {"electrons_per_atom": 6.0, "centre_eV": -13.67, "lower_mark_eV": -13.9, "upper_mark_eV": -13.4}, "Pt 5d": {"electrons_per_atom": 9.5, "centre_eV": -2.29, "lower_mark_eV": -4.5, "upper_mark_eV": -1.3}, "Au 5d": {"electrons_per_atom": 9.8, "centre_eV": -4.38, "lower_mark_eV": -5.3, "upper_mark_eV": -2.8}}, "states_at_the_fermi_level_per_eV_per_atom": 0.23, "mean_states_per_eV_per_atom_in_ranges_from_the_fermi_level": {"−1.5 to 0 eV": 0.45, "−0.3 to 0 eV": 0.22, "0 to 0.3 eV": 0.28, "0 to 1.5 eV": 0.51}, "shares_at_the_fermi_level_percent": {"Ba 5d": 35, "Pt 5d": 15, "Au 5d": 9, "the rest": 40}, "states_at_the_fermi_level_per_eV_per_atom_of_its_element": {"Ba 5d": 0.21, "Pt 5d": 0.14, "Au 5d": 0.055}}, "ground_state": {"method": "r²SCAN", "program": "our DFT code", "energy_above_hull_meV_per_atom": 57, "magnetic_order": "none"}, "notes_on_the_results": {"notes": ["Within 1.5 eV of the Fermi level the density of states, per eV and atom and averaged over about 0.1 eV, is highest (0.87) at −1.15 eV. It stays above half of that from −1.38 to −0.78 eV. Within 1.5 eV of the Fermi level it is lowest (0.21) at −0.10 eV.", "The rest of the states lies in shells that aren't named, such as most elements' outer s, or in no orbital, as between the atoms. At the Fermi level it is so large that the named shells are a poor description. Most metals' empty p shells aren't projected on, so their neighbours' counts and shares take in part of that weight."]}, "run_times": {"this_property": ["Our DFT code, r²SCAN single point with density of states, 2 runs (16 atoms, 192 k-points, 900-point k-mesh for the density of states): 2.3 to 2.6 min each on 16 vCPUs (Intel Xeon).", "Of these, the runs added for the analysis of the shells (methods run: r²SCAN) used 41 vCPU-minutes.", "Of these, the runs added for the analysis of the Fermi level (methods run: r²SCAN) used 37 vCPU-minutes.", "A calculation may also rest on runs that weren't added for it."]}}